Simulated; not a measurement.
{"step": "AlClI2* → AlI2* + Cl*", "face": "Al₃Ta(110)", "about": "Part of a network of reactions for the thermal atomic layer deposition of Al3Ta on itself. The slab was cut from the crystal at rev-vdW-DF2's lattice (a = 3.846, c = 8.550 Å), and is 8.1 Å thick, with its lowest 57% of atoms held and Al outermost. In rev-vdW-DF2 it had the lowest surface energy of 23 endings of 9 low-index faces that aren't polar, each in its smallest cell, at chemical potentials midway between those of the film's equilibria with its two neighbouring solids. In rev-vdW-DF2's tests of this slab with Cl, CO and an adatom, a finer k-mesh than the energies' moved an energy of adsorption by up to 0.01 eV (0.7%), a wider cell (where the site was the same) by 0.01 eV (0.6%), and more held layers by 0.04 eV (2.3%), where the percentages are of those energies' mean size.", "method": "Plane-wave PAW DFT in our DFT code. rev-vdW-DF2 made the structures and vibrations, from starts that learned potentials proposed, and r²SCAN+rVV10, optB88-vdW and RPBE are single points on those structures. optB88-vdW is close kin to rev-vdW-DF2, so their agreement shows little, and RPBE has no dispersion, so it binds large fragments too weakly. A star marks what is adsorbed. Each fragment is alone in its cell on a clean face, where a film that grows is crowded and rough. Energies are electronic, with no zero-point energy unless they say so. The slab is Al66Ta18, with its lowest 48 atoms held, in a cell of 1.40 nm² by 25 Å, with a dipole correction. Its k-mesh is 2×2 shifted for structures and 3×3 for energies, which are extrapolated from a Gaussian smearing of 0.2 eV. Each energy had a search for lower electronic states. rev-vdW-DF2's also tested for a magnet, and the other methods have spin only where it found one. Wavenumbers are with the slab held still, so by the reduced mass the stretch of a bond to one of its atoms is too low, by up to about half where that atom is much the lighter. Reactants and products are each at their lowest found, and apart, from runs that aren't among those timed here. Free molecules and solids were relaxed in rev-vdW-DF2 too, in cells and meshes of their own, and each method has one cutoff for them and the slab. Atoms count as bonded within 1.22 times the sum of their covalent radii plus 0.1 Å, and hollows of different stacking aren't told apart.", "search": "The learned potential PET-MAD began 18 scans and 40 guesses with the bonds half made, and refined the lowest, which it also tried at 24 other places. Another learned potential climbed from 32 copies of the lowest tops. DFT tried 2 of the lowest paths, and a lower one may exist. Moves between sites and conformers are taken to be faster than the step. One calculator jumped between all these structures, which is the likely cause of any warning on its trajectory's energy.", "known_errors": ["Against 15 barriers of small molecules on Ru, Rh, Ir and NiAl, derived from measurements (three are those of functionals that match molecular beams, one of them RPBE), the mean absolute error was 0.41 eV (46% of the mean size) in rev-vdW-DF2, 0.50 (55%) in r²SCAN+rVV10, 0.35 (39%) in optB88-vdW and 0.16 (18%) in RPBE. On average rev-vdW-DF2 put the 7 from the gas 0.56 eV (77%) too low, the 5 splittings on the surface 0.29 eV (31%) too low and the 3 recombinations 0.28 eV (22%) too high. In rev-vdW-DF2, 29 differences between them of over 0.2 eV (0.87 on average) were 58% off, and 86% had the right sign. So rev-vdW-DF2 missed our pass mark (0.2 eV and 25%, with differences under 50% off and 85% right in sign). RPBE met it. Trends between faces are barely tested. No measured case had a halogen, a precursor or a large ligand, or was on Mo or a silicide.", "In all 26 whole reactions that were checked against tabulated enthalpies (of metal halides, carbonyls and RuO₄), all four methods put the way from the gaseous precursor to the film too far uphill, by a mean 1.6 to 1.9 eV a molecule (47% to 57% of the mean size). Their spread doesn't show this error, and how it's shared among the steps is unknown.", "A random 162 steps were searched again on PET-MAD alone, about three times as hard and from another seed. In rev-vdW-DF2 its top was over 0.1 eV lower (about 14% of a typical barrier) in 24, and that much higher in 11. Only 10 of the lower ones were converged saddles that lead to the products, and those were at most 0.5 eV lower.", "As a test of the program alone, VASP made r²SCAN+rVV10 single points on the same structures for 1099 steps of smaller fragments without spin. Its barriers differed from our DFT code's by a mean 0.004 eV (0.6% of their mean size), and by at most 0.03."], "outcome": "In DFT a rough band between a minimum of the reactants and one of the products showed no saddle above both, so the top is the highest minimum on it.", "top_above_the_reactants_eV": {"rev-vdW-DF2": 0.34, "r²SCAN+rVV10": 0.38, "optB88-vdW": 0.33, "RPBE": 0.3, "range": "0.08 eV, 24% of their mean size (0.05 eV without RPBE)"}, "top_above_the_free_molecule_eV": {"rev-vdW-DF2": -2.24, "r²SCAN+rVV10": -2.3, "optB88-vdW": -2.2, "RPBE": -1.26, "range": "1.04 eV, 52% of their mean size (0.10 eV without RPBE)", "signs": "agree"}, "reaction_energy_eV": {"rev-vdW-DF2": 0.41, "r²SCAN+rVV10": 0.46, "optB88-vdW": 0.41, "RPBE": 0.29, "range": "0.17 eV, 43% of their mean size (0.05 eV without RPBE)", "signs": "agree"}, "rates": {"about": "By transition-state theory, at kT/h over the highest in free energy of the top and the two sides, with no tunnelling, diffusion or count of equivalent paths. Where two fragments meet, a constant is per site, and is to be multiplied by both coverages. The adsorbate's atoms vibrate harmonically on a rigid slab, with imaginary modes and those under 50 cm⁻¹ raised to that, which understates the entropy of what is loosely bound.", "°C": [200, 300, 400], "forward": {"rev-vdW-DF2_zero_point_change_to_the_top_eV": -0.01, "rev-vdW-DF2_prefactor_over_the_top_at_300_°C_per_s": "3.2e+13", "log10_rate_constant_per_s": {"rev-vdW-DF2": [9.1, 10.0, 10.6], "r²SCAN+rVV10": [8.6, 9.5, 10.2], "optB88-vdW": [9.2, 10.0, 10.6], "RPBE": [10.3, 11.0, 11.4], "range": [1.7, 1.5, 1.2], "range_without_RPBE": [0.6, 0.5, 0.4]}}, "backward": {"rev-vdW-DF2_zero_point_change_to_the_top_eV": 0.0, "rev-vdW-DF2_prefactor_over_the_top_at_300_°C_per_s": "1.2e+13", "log10_rate_constant_per_s": {"rev-vdW-DF2": [13.0, 13.1, 13.1], "r²SCAN+rVV10": [13.0, 13.1, 13.1], "optB88-vdW": [13.0, 13.1, 13.1], "RPBE": [13.0, 13.1, 13.1], "range": [0.0, 0.0, 0.0], "range_without_RPBE": [0.0, 0.0, 0.0]}}, "from_the_gas": {"about": "Of an ideal gas that is trapped at every collision, and then either leaves or takes this step, on 15 sites a nm².", "collisions_per_site_and_s_at_10_Pa": [4500.0, 4100.0, 3800.0], "log10_chance_per_collision": {"rev-vdW-DF2": [0.0, 0.0, 0.0], "r²SCAN+rVV10": [0.0, 0.0, 0.0], "optB88-vdW": [0.0, 0.0, 0.0], "RPBE": [0.0, 0.0, 0.0], "range": [0.0, 0.0, 0.0], "range_without_RPBE": [0.0, 0.0, 0.0]}}}, "in_rev-vdW-DF2": {"apart": {"AlClI2*": "Al to 4 Al and 1 Ta; Cl to 1 Al; I to 1 Al (×2)", "AlI2*": "Al to 4 Al and 1 Ta; I to 1 Al (×2)", "Cl*": "Cl to 2 Al"}, "along_the_path": {"before": {"eV_against_the_top_on_the_structures_mesh": -0.33, "parting_Al1–Cl2_Å": 2.32, "bonded": "Al to 4 Al and 1 Ta; Cl to 1 Al; I to 1 Al (×2)"}, "top": {"eV_against_the_top_on_the_structures_mesh": 0.0, "parting_Al1–Cl2_Å": 3.45, "bonded": "Al to 4 Al and 1 Ta; Cl to 2 Al; I to 1 Al (×2)"}, "after": {"eV_against_the_top_on_the_structures_mesh": 0.0, "parting_Al1–Cl2_Å": 3.45, "bonded": "Al to 4 Al and 1 Ta; Cl to 2 Al; I to 1 Al (×2)"}}, "at_the_top": {"bonds_to_the_slab_Å": {"Al1–Ta(s)": [2.61], "Al1–Al(s)": [2.86, 2.94, 2.95, 3.03], "Cl2–Al(s)": [2.42, 2.47], "I3–Al(s)": [2.94], "I4–Al(s)": [3.02]}, "own_bonds_Å": {"Al1–I3": 2.64, "Al1–I4": 2.62}, "bader_charge_e": -1.25, "bader_charges_e": {"Al1": 1.01, "Cl2": -0.87, "I3": -0.7, "I4": -0.7}, "work_function_eV": {"clean": 4.01, "with_it": 4.29}, "d_band_centre_of_the_bonded_atoms_when_clean_eV": 0.47, "largest_move_of_a_slab_atom_Å": 0.11, "wavenumbers_cm-1": "23 26 36 61 68 73 84 101 129 213 295 336", "structure_Å": "Al1 0.00 0.00 1.39; Cl2 2.77 -1.95 2.08; I3 1.20 1.77 2.95; I4 -1.33 -1.59 2.99; Ta(s) 0.12 -0.08 -1.21; Al(s) 1.50 -2.26 0.05; Al(s) -1.28 2.12 -0.03; Al(s) -1.29 -2.27 0.05; Al(s) 1.54 2.13 0.05; Al(s) 4.20 -2.22 0.09"}}, "notes": ["No barrier was sought between the gas and its adsorbed state.", "In rev-vdW-DF2, r²SCAN+rVV10, optB88-vdW the top lies below the reactants or the products, so the barrier is only the rise to the higher of those."], "run_times": ["a search for a fragment's poses with the learned potential PET-MAD (88 atoms): 537 s on 16 vCPUs (Intel Xeon).", "a search for a step's saddles with the learned potential PET-MAD (88 atoms): 752 s on 16 vCPUs (AMD EPYC).", "rev-vdW-DF2 search for a saddle and its ends in our DFT code, with the learned potential PET-MAD choosing the steps (88 atoms): 800 s on 16 vCPUs (AMD EPYC).", "rev-vdW-DF2 relaxation of a slab in our DFT code (84 atoms): 35 s on 16 vCPUs (AMD EPYC).", "rev-vdW-DF2 single point on a slab in our DFT code, with a search for lower electronic states, 3 runs (84 to 88 atoms): 18 to 333 s each on 16 vCPUs (AMD EPYC, Intel Xeon).", "r²SCAN+rVV10 single point on a slab in our DFT code, with a search for lower electronic states, 2 runs (84 to 88 atoms): 126 to 195 s each on 16 vCPUs (AMD EPYC, Intel Xeon).", "optB88-vdW single point on a slab in our DFT code, with a search for lower electronic states, 2 runs (84 to 88 atoms): 29 to 66 s each on 16 vCPUs (AMD EPYC).", "RPBE single point on a slab in our DFT code, with a search for lower electronic states, 2 runs (84 to 88 atoms): 28 to 135 s each on 16 vCPUs (AMD EPYC, Intel Xeon).", "searches for saddles and their ends with a learned potential, and not DFT (88 atoms): 13 s on one shared H100.", "rev-vdW-DF2 force constants of an adsorbate by finite differences in our DFT code (88 atoms): 827 s on 16 vCPUs (Intel Xeon)."]}